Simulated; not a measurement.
{"formula": "ZnS", "space_group": "P6_3mc", "property": "point defect", "of": {"defect": "interstitial Zn"}, "method": {"name": "HSE06 supercell at one k-point, with the atoms held where r²SCAN left them after a search in PBEsol, and corrected for its size", "program": "VASP 6.6.1, with our DFT code for the band gap and the permittivities, and pydefect 0.10.1 for the correction", "known_error": "This sort of defect wasn't checked systematically, but donors' levels deeper than 0.1 eV were 0.3 eV from measured ones on average, and anion vacancies' 0.5 eV."}, "notes": ["Charges from +2 to 0 were calculated, in a supercell of 112 atoms whose images lie 10.1 Å apart. There, at one mean-value k-point, away from Γ, VASP relaxed nine defect structures with PBEsol, and then, with r²SCAN, the best at each charge that the defect held. A relaxation stops, often at its first step in the second functional, once it is predicted to gain under 4 meV more in the first or 8 meV in the second, and that gain is counted. One that runs out of steps may have up to 50 meV left. The size correction (after Kumagai and Oba) uses a static permittivity of 8.5 to 8.6 by axis.", "Each charge's spin was chosen in PBEsol, at a k-point that splits degenerate levels, so a higher one may be the true one. Only its likeliest places were calculated, so a lower one may have been missed. Only the nearest neighbours are listed, so longer bonds may be left out.", "The remaining notes are on the crystal's structure and ground state.", "The gap in r²SCAN is typically 20 to 30% too narrow, by our tests."], "caution": "Some of these results are doubtful; see the notes after them.", "structure": {"cell": {"a": 3.81, "c": 24.913}, "sites": [["Zn", "2a", 0, 0, 0], ["Zn", "2b", "1/3", "2/3", 0.1249], ["Zn", "2b", "1/3", "2/3", 0.3751], ["Zn", "2b", "1/3", "2/3", 0.75], ["S", "2a", 0, 0, 0.0937], ["S", "2b", "1/3", "2/3", 0.2186], ["S", "2b", "1/3", "2/3", 0.4688], ["S", "2b", "1/3", "2/3", 0.8438]], "relaxed_in": "r²SCAN", "starting_structure": "a measured one from the Crystallography Open Database"}, "values": {"host_band_gap_eV": 3.39, "stable_charges": [2, 1, 0], "further_charges_may_be_stable": true, "transition_levels": [{"charges": "+2/+1", "above_valence_band_eV": 2.34, "below_conduction_band_eV": 1.05}, {"charges": "+1/0", "above_valence_band_eV": 2.45, "below_conduction_band_eV": 0.93}]}, "ground_state": {"method": "r²SCAN", "program": "our DFT code", "energy_above_hull_meV_per_atom": 0, "magnetic_order": "none"}, "notes_on_the_results": {"notes": ["VASP then ran HSE06 on three of the defect's structures and on the perfect cell, with the atoms held. Those are the states that were stable in r²SCAN or might become so, and the hybrid hasn't tested any other charge. The valence-band top is the perfect cell's highest level, moved by r²SCAN's step from its k-point to the true top, and the gap of 3.4 eV is HSE06's by our DFT code.", "As the Fermi level rises through the gap, the defect's charge goes from +2 to +1, then 0. (+2/+1) lies 2.34 eV above the valence-band top and 1.05 eV below the conduction-band bottom. (+1/0) lies 2.45 eV above the valence-band top and 0.93 eV below the conduction-band bottom. No negative state was found to be stable in the gap.", "Counting from the valence-band top, the study from r²SCAN's energies, in the same gap, has (+2/+1) at 2.28 eV; (+1/0) at 2.38 eV.", "At a charge of +2, it has 4 S at 2.33 Å. At a charge of +1, with one unpaired electron and 46% of the atoms' spin on one Zn, it has 3 S at 2.48 Å and 6 Zn at 2.65 to 3.00 Å. At a charge of 0, it has 6 Zn at 2.54 to 2.93 Å and 3 S at 2.60 Å.", "No run was made at a negative charge, since the search stops where PBEsol shows no level of the defect's own for more electrons, so such a state isn't ruled out.", "The charge +1 is stable by only 0.06 eV, which is within this method's error, so it may not be stable at all. HSE06 often makes so wide a gap too narrow, by a few tenths of an eV or, in the widest, by over 2 eV, so levels may lie further from one edge or both than is given, and one just inside the true gap may be missed.", "Another form of this crystal is 1 meV per atom lower, so this one may be unstable to a distortion that this supercell can't hold."]}, "run_times": {"this_property": ["Our DFT code, r²SCAN single point (16 atoms, 36 k-points): 8 s on 4 vCPUs (Intel Xeon 6975P-C).", "Our DFT code, HSE06 single point (16 atoms, 36 k-points): 28 s on 16 vCPUs (AMD EPYC).", "Our DFT code, r²SCAN single point with band energies (16 atoms, 128 k-points, bands at 4 k-points): 19 s on 4 vCPUs (Intel Xeon 6975P-C).", "Our DFT code, r²SCAN DFPT Γ-point phonons, permittivity and Born charges with their ground state (16 atoms, 98 k-points, further k-points of its own for the field's response): 97 s on 16 vCPUs (AMD EPYC).", "pydefect, finite-size charge corrections, 10 runs: 2 to 4 s each on 4 vCPUs, summing to 31 s.", "Its runs, timed or not, include those on the perfect crystal, and the semilocal search for the defect's structures."]}}